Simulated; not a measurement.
{"formula": "YRhPt", "space_group": "Imma", "property": "electric field gradients and quadrupole couplings", "method": {"name": "r²SCAN", "program": "dft", "known_error": "These runs use's own PAW data, which differ from the ground state's."}, "notes": ["The gradients are for atoms at rest. Vzz is the tensor's principal value of largest size.", "Spin–orbit coupling is left out, which can move the gradients at and beside Pt. In our tests it moved some heavy elements' by next to nothing, and Bi's in Bi₂Se₃ by over half.", "We haven't compared a gradient at Pt with measurement, so the known error doesn't cover it."], "caution": "Some of these results are doubtful; see the notes after them.", "structure": {"cell": {"a": 5.341, "b": 5.358, "c": 7.581}, "sites": [["Y", "4e", 0, 0.25, 0.6241], ["Rh", "4c", 0.25, 0.25, 0.25], ["Pt", "4a", 0, 0, 0]], "relaxed_in": "r²SCAN", "starting_structure": "a calculated one from the Open Quantum Materials Database"}, "values": {"sites": {"Y": {"Vzz_1e21_V_per_m2": -0.23, "asymmetry": 0.06}, "Rh": {"Vzz_1e21_V_per_m2": -6.62, "asymmetry": 0.24}, "Pt": {"Vzz_1e21_V_per_m2": -21.4, "asymmetry": 0.14, "Vzz_axis": "at 32° to its shortest bond (to Pt)"}}}, "ground_state": {"method": "r²SCAN", "program": "dft", "energy_above_hull_meV_per_atom": 11, "magnetic_order": "none"}, "notes_on_the_results": {"notes": ["Among the atoms of Pt, Vzz lies along 2 different directions.", "By Löwdin's projections in the DFT code, Pt's d orbitals hold 8.93 electrons, and dxy + dx²−y² − (dxz + dyz)/2 − dz² is +0.10, with z along the axis of Vzz. These counts move charge from anions to cations, so they compare only between sites with like neighbours, and to about 0.03 electron. A positive imbalance makes Vzz more positive, but uneven p orbitals, which aren't counted, often outweigh it.", "The gradient at Pt is what is left of large parts that cancel.", "At Y and Rh, a coarser mesh of k-points may change the gradient by up to a quarter, or by 0.04 × 10²¹ V/m² where it is small."]}, "run_times": {"this_property": ["r²SCAN single point with electric field gradients (6 atoms, 15×15×15 k-mesh): 2.7 min on 4 vCPUs (Intel Xeon).", "r²SCAN single point with electric field gradients on a coarser k-mesh as a check (6 atoms, 12×12×12 k-mesh): 54 s on 4 vCPUs (Intel Xeon).", "r²SCAN single point (6 atoms, 9×9×9 k-mesh): 21 s on 4 vCPUs (AMD EPYC).", "Together these used 16 vCPU-minutes."]}}